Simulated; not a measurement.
{"formula": "Ba2Pd4Si3", "space_group": "Cmce", "property": "relaxed structure and formation energy", "method": {"name": "r²SCAN", "program": "dft", "known_error": "On alloys and other crystals with few anions or none in our tests, it missed measured formation enthalpies by 0.05 eV per atom and volumes by 1.5% on average. Its competing phases and elements may have used any of our builds. Put on one zero, their energies agreed within 0.13 meV per atom in nine of ten, but about one magnetic run in fifty ended in another state."}, "notes": ["The hull is built from a list of measured and predicted phases of these elements, in the same method. Most of those were relaxed by a learned potential and then loosely by DFT, which in a few left the potential's cell as it was.", "In our tests the cohesive energies of 22 transition metals missed by 0.4 eV per atom on average, and a compound carries its elements' errors in proportion.", "The states at the Fermi level are averaged over about 0.1 eV.", "A label such as Pd1 counts that element's sites, in the structure's order.", "The formation energy is relative to bcc Ba, fcc Pd (ferromagnetic in r²SCAN, unlike the real metal; the moments lower that metal by about 10 meV per Pd atom) and diamond Si.", "Our list of phases has no other structure of this formula, so none was compared."], "caution": "Some of these results are doubtful; see the notes after them.", "structure": {"cell": {"a": 5.552, "b": 16.995, "c": 7.687}, "sites": [["Ba", "8f", 0, 0.1057, 0.3962], ["Pd", "8e", 0.25, 0.4286, 0.25], ["Pd", "8f", 0, 0.2145, 0.0203], ["Si", "4a", 0, 0, 0], ["Si", "8e", 0.25, 0.2824, 0.25]], "relaxed_in": "r²SCAN", "before_relaxation": {"source": "a guess, made by putting other elements into a known structure and scaling its cell", "space_group": "Cmce", "cell": {"a": 5.821, "b": 15.513, "c": 7.64}, "sites": [["Ba", "8f", 0, 0.1038, 0.4074], ["Pd", "8e", 0.25, 0.4318, 0.25], ["Pd", "8f", 0, 0.178, 0.0151], ["Si", "4a", 0, 0, 0], ["Si", "8e", 0.25, 0.2637, 0.25]]}}, "values": {"formation_energy_eV_per_atom": -0.557, "energy_above_hull_meV_per_atom": 213, "cohesive_energy_eV_per_atom": 4.39, "band_gap_eV": 0.0, "states_at_fermi_level_per_eV_per_atom": 0.45, "unenhanced_sommerfeld_coefficient_mJ_per_K2_per_mol_of_atoms": 1.05, "density_g_per_cm3": 7.18, "volume_Å3_per_atom": 20.15, "magnetic_order": "none", "dimensions_of_bonding": 3, "is_polar": false, "nearest_neighbours_Å": {"Pd–Si": 2.48, "Ba–Pd": 3.11}, "neighbours": {"Ba": "8 Pd at 3.11 to 3.50 Å, 7 Si at 3.40 to 3.60 Å and 3 Ba (2 at 3.57 and 1 at 3.93 Å)", "Pd1": "3 Si (1 at 2.48 and 2 at 2.66 Å), 2 Pd at 2.78 Å and 4 Ba (2 at 3.11 and 2 at 3.50 Å) [2 more Pd at 3.49 Å]", "Pd2": "4 Si (2 at 2.50 and 2 at 2.53 Å), 2 Pd at 3.04 Å and 4 Ba (1 at 3.20, 2 at 3.40 and 1 at 3.43 Å)", "Si1": "4 Pd at 2.66 Å and 6 Ba (4 at 3.40 and 2 at 3.54 Å)", "Si2": "5 Pd (1 at 2.48, 2 at 2.50 and 2 at 2.53 Å), 2 Si at 2.78 Å and 4 Ba (2 at 3.49 and 2 at 3.60 Å)"}, "lowest_mixture_of_other_formulas": [{"formula": "BaPd5Si3", "space_group": "Cmcm", "share_of_atoms": 0.5, "formation_energy_eV_per_atom": -0.736, "structure_is_from": "Alexandria"}, {"formula": "BaPdSi", "space_group": "P2_13", "share_of_atoms": 0.5, "formation_energy_eV_per_atom": -0.803, "structure_is_from": "the Materials Project"}], "energy_above_that_mixture_meV_per_atom": 213}, "notes_on_the_results": {"notes": ["DFT reaches this structure both by itself and after a learned potential has taken the relaxation's first steps. No distortion of lower symmetry was looked for, except any that an order of spins or orbitals brings, so the crystal may be unstable against one.", "The crystal's relaxation moved far from the starting structure.", "No lower state came from starting with parallel or opposed spins."]}, "run_times": {"relaxation_and_ground_state": ["The learned potential PET-MAD, first guess at the structure, which DFT may not use (18 atoms): 16 s on 4 vCPUs (AMD EPYC).", "r²SCAN single point, 4 runs (18 atoms): from 19 s (24 k-points, spin-polarised) to 27 s (144 k-points, light settings) on 4 vCPUs (AMD EPYC), summing to 86 s.", "r²SCAN single point, 8 runs: from 13 s (18 atoms, 120 k-points, spin-polarised, light settings) to 65 s (36 atoms, 72 k-points, spin-polarised, light settings) on 16 vCPUs, summing to 3.2 min.", "r²SCAN relaxation, 3 runs (18 atoms): from 8 s (48 k-points, 2 steps) to 21 s (120 k-points, 7 steps) on 16 vCPUs (AMD EPYC), summing to 45 s.", "r²SCAN single point with band energies (18 atoms, 144 k-points, bands at 116 k-points): 23 s on 16 vCPUs (AMD EPYC).", "Together these used 77 vCPU-minutes."]}}